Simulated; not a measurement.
{"formula": "C4H4CuN2O4Re", "space_group": "P2_1/c", "property": "band gap", "method": {"name": "HSE06, without phonons or spin–orbit coupling, but for the values that name the coupling", "program": "dft", "known_error": "In our tests on 25 oxides of early transition metals to which it gave 2 to 4 eV, HSE06 missed the measured gap, mostly an edge of absorption, by 0.4 eV on average, and was usually too wide."}, "notes": ["The change that spin–orbit coupling makes to the gap is from HSE06 made self-consistent with it.", "Coordinates of k are in the reciprocal axes of the conventional cell.", "The remaining notes are on the crystal's structure and ground state.", "r²SCAN binds monovalent Cu in oxides too weakly against divalent Cu and the metal, by about 0.1 eV for each Cu atom in our test against measurement. So it makes Cu₂O unstable against CuO and Cu, though the real one is stable."], "values": {"band_gap_eV": 2.3, "gap_type": "direct", "valence_top_at": "zone-boundary point k = (0.5, 0, 0)", "conduction_bottom_at": "zone-boundary point k = (0.5, 0, 0)", "least_direct_gap_eV": 2.3, "band_gap_with_spin_orbit_eV": 2.28, "least_direct_gap_with_spin_orbit_eV": 2.28}, "structure": {"cell": {"a": 7.785, "b": 11.88, "c": 9.836, "beta": 125.77}, "sites": [["Cu", "4e", 0.0074, 0.0333, 0.1681], ["Re", "4e", 0.0859, 0.2488, 0.4516], ["C", "4e", 0.3484, 0.5753, 0.9563], ["C", "4e", 0.351, 0.0302, 0.8411], ["C", "4e", 0.4379, 0.5555, 0.5826], ["C", "4e", 0.4467, 0.0922, 0.4051], ["O", "4e", 0.0063, 0.6215, 0.527], ["O", "4e", 0.0627, 0.6378, 0.0584], ["O", "4e", 0.065, 0.2475, 0.7666], ["O", "4e", 0.3483, 0.2295, 0.6157], ["N", "4e", 0.2872, 0.5251, 0.4237], ["N", "4e", 0.2921, 0.0172, 0.3597], ["H", "4e", 0.2256, 0.6356, 0.923], ["H", "4e", 0.2307, 0.0538, 0.7125], ["H", "4e", 0.3879, 0.6008, 0.6494], ["H", "4e", 0.4048, 0.1669, 0.3288]], "relaxed_in": "r²SCAN+rVV10", "starting_structure": "a measured one from the Crystallography Open Database"}, "ground_state": {"method": "r²SCAN+rVV10", "program": "dft", "energy_above_hull_meV_per_atom": 218, "band_gap_eV": 1.21, "band_gap_with_spin_orbit_eV": 1.19, "magnetic_order": "none"}, "notes_on_the_results": {"notes": ["The remaining notes are on the crystal's structure and ground state.", "Its volume ends 6% smaller than in the measured structure from which it began. The calculation leaves out thermal and zero-point expansion."]}, "run_times": {"this_property": ["HSE06 single point with band energies (64 atoms, 20 k-points, bands at 7 k-points): 42 s on 32 vCPUs (AMD EPYC).", "HSE06 single point with band energies (64 atoms, 6 k-points, bands at 1 k-point): 39 s on 16 vCPUs (AMD EPYC).", "HSE06+SOC single point with band energies (64 atoms, 6 k-points, bands at 1 k-point): 2.1 min on 32 vCPUs (AMD EPYC).", "Together these used 1.7 vCPU-hours."]}}